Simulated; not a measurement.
{"formula": "Fe5Pd6Cu", "space_group": "Immm", "property": "orbital make-up of the electronic states", "method": {"name": "r²SCAN, with Löwdin's projections of the states", "program": "our DFT code", "known_error": "In our tests on 61 crystals, our DFT code and VASP agreed within 0.05 eV on a centre and 1 point on a share nine times in ten, but another choice of orbitals often changes a share by 10 to 60% of itself, and typically moves a centre by 0.1 eV, or by 0.3 for an early metal's d and 0.7 for a metal's p."}, "notes": ["Our DFT code projects the states on free atoms' orbitals, made orthogonal by Löwdin's method, and our own script averages over energy, so counts and shares are approximate.", "A shell's centre is the mean energy of the middle 80% of its filled states, over all its element's atoms, and its marks are the means around their 10% and 90% points. Its count includes its share of the bonds, so a formally empty shell has one too.", "Energies are from the Fermi level, and states are counted down to −12 eV. A shell may have gaps between its marks, so its centre is a mean and needn't be a level. Weight in a distant band can pull a mark far out, and the centre too.", "Densities of states are of both spins, and are converged to about 5%, except beside narrow peaks and in dips. Those at the Fermi level are averaged over about 0.1 eV, so beside a steep edge they take in its tail.", "The rest of the states lies in shells that aren't named, such as most elements' outer s, or in no orbital, as between the atoms. Most metals' empty p shells aren't projected on, so their neighbours' counts and shares take in part of that weight.", "The remaining notes are on the crystal's structure and ground state.", "r²SCAN puts the magnetic metals Cr, Fe and Co too low in energy beside many of their compounds, so one that has been made can seem unstable, most of all where that element is among its competing phases.", "r²SCAN can give a metal moments that are too large, or that the real one lacks, and can choose the wrong order."], "structure": {"cell": {"a": 3.866, "b": 7.301, "c": 11.614}, "sites": [["Fe", "2a", 0, 0, 0], ["Fe", "4i", 0, 0, 0.3275], ["Fe", "4j", 0.5, 0, 0.1602], ["Pd", "4h", 0, 0.241, 0.5], ["Pd", "8l", 0, 0.254, 0.167], ["Cu", "2d", 0.5, 0, 0.5]], "relaxed_in": "r²SCAN", "starting_structure": "a calculated one from the Alexandria database"}, "values": {"filled_shells": {"Fe 3d": {"electrons_per_atom": 6.5, "centre_eV": -3.43, "lower_mark_eV": -5.4, "upper_mark_eV": -0.8}, "Pd 4d": {"electrons_per_atom": 9.3, "centre_eV": -3.5, "lower_mark_eV": -5.5, "upper_mark_eV": -1.6}, "Cu 3d": {"electrons_per_atom": 9.8, "centre_eV": -2.59, "lower_mark_eV": -4.3, "upper_mark_eV": -1.5}}, "states_at_the_fermi_level_per_eV_per_atom": 0.48, "mean_states_per_eV_per_atom_in_ranges_from_the_fermi_level": {"−1.5 to 0 eV": 0.73, "−0.3 to 0 eV": 0.5, "0 to 0.3 eV": 0.64, "0 to 1.5 eV": 0.87}, "shares_at_the_fermi_level_percent": {"Fe 3d": 54, "Pd 4d": 19, "Cu 3d": 3, "the rest": 24}, "states_at_the_fermi_level_per_eV_per_atom_of_its_element": {"Fe 3d": 0.62, "Pd 4d": 0.19, "Cu 3d": 0.15}}, "ground_state": {"method": "r²SCAN", "program": "our DFT code", "energy_above_hull_meV_per_atom": 19, "magnetic_order": "ferromagnetic"}, "notes_on_the_results": {"notes": ["Within 1.5 eV of the Fermi level the density of states, per eV and atom and averaged over about 0.1 eV, is highest (1.42) at the lower end of that range. Within 1.5 eV of the Fermi level it is lowest (0.48) at −0.05 eV."]}, "run_times": {"this_property": ["Our DFT code, r²SCAN single point with density of states (12 atoms, 10×10×10 k-mesh, 19×19×19 k-mesh for the density of states, spin-polarised): 12 min on 16 vCPUs (AMD EPYC)."]}}